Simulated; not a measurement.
{"formula": "Y6PtSn2", "space_group": "P-62m", "property": "a calculation that gave no result", "of": {"calculation": "magnetocrystalline anisotropy", "settings": {"functional": "r2SCAN", "self-consistent": false}}, "method": {"name": "magnetocrystalline anisotropy, for the crystal as relaxed in r²SCAN", "program": "dft"}, "notes": ["The remaining notes are on the crystal's structure and ground state.", "r²SCAN can give a metal moments that are too large, or that the real one lacks, and can choose the wrong order."], "structure": {"cell": {"a": 8.384, "c": 4.128}, "sites": [["Y", "3f", 0.4023, 0, 0], ["Y", "3g", 0.7549, 0, 0.5], ["Pt", "1a", 0, 0, 0], ["Sn", "2d", "1/3", "2/3", 0.5]], "relaxed_in": "r²SCAN", "starting_structure": "a calculated one from the Alexandria database"}, "ground_state": {"method": "r²SCAN", "program": "dft", "energy_above_hull_meV_per_atom": 35, "magnetic_order": "ferromagnetic"}, "notes_on_the_results": {"notes": ["The anisotropy is not settled, since the spins' response to spin–orbit coupling could not be solved."]}, "run_times": {"this_calculation": ["r²SCAN single point with force-theorem magnetic anisotropy, stopped by an error (9 atoms, 225 k-points, spin-polarised): 52 s on 16 vCPUs (AMD EPYC)."]}}